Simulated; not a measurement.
{"formula": "AgVO3", "space_group": "Cm", "property": "point defect", "of": {"defect": "interstitial Ag"}, "method": {"name": "r²SCAN supercell at one k-point, searched from several starting structures in PBEsol, corrected for its size, and set against HSE06's band edges", "program": "VASP 6.6.1, with our DFT code for the band edges and the permittivity, and pydefect 0.10.1 for the correction", "known_error": "This sort of defect wasn't checked systematically, but donors' levels deeper than 0.1 eV were 0.4 eV from measured ones on average, and anion vacancies' 0.6 eV; formation energies were 0.5 eV off for Schottky and Frenkel pairs, nearly all in halides, and a like calculation of neutral oxygen vacancies was 0.8 eV off."}, "notes": ["Charges from +3 to −1 were calculated, in a supercell of 80 atoms whose images lie 10.5 Å apart. There, at one mean-value k-point, away from Γ, VASP relaxed eleven defect structures with PBEsol, and then, with r²SCAN, the best at each charge that the defect held. A relaxation stops, often at its first step in the second functional, once it is predicted to gain under 4 meV more in the first or 8 meV in the second, and that gain is counted. One that runs out of steps may have up to 50 meV left. The size correction (after Kumagai and Oba) uses a static permittivity of 11 to 22 by axis.", "Where Ag has a partly filled d or f shell, its levels are less sure, since r²SCAN misplaces such a shell.", "Only its likeliest places were calculated, so a lower one may have been missed. Only the nearest neighbours are listed, so longer bonds may be left out. In such a compound of V, HSE06's gap may be too wide as well as too narrow, and the levels' depths err with it. The edges' error also passes into the formation energies of charged states, and of those with a shallow or localised carrier.", "The remaining notes are on the crystal's structure and ground state.", "r²SCAN puts Cu's and Ag's filled d levels too high, so such a compound's gap is typically 0.8 to 1.5 eV too narrow, and can close."], "caution": "Some of these results are doubtful; see the notes after them.", "values": {"host_band_gap_eV": 2.85, "stable_charges": [1, 0], "further_charges_may_be_stable": true, "transition_levels": [{"charges": "+1/0", "above_valence_band_eV": null, "below_conduction_band_eV": null}], "formation_energy_with_fermi_level_at_valence_band_top_eV": {"+1": -1.26, "0": null}, "formation_energy_with_fermi_level_in_mid_gap_eV": 0.17, "growth_for_these_energies": {"chemical_potentials_from_elements_at_0_K_eV": {"Ag": 0.0}, "in_equilibrium_with": ["elemental Ag", "solid AgV₃O₈ from the Materials Project"]}, "unpaired_electrons": {"+1": 0, "0": 1}}, "structure": {"cell": {"a": 18.106, "b": 3.553, "c": 8.012, "beta": 104.64}, "sites": [["Ag", "2a", 0, 0, 0], ["Ag", "2a", 0.0988, 0, 0.7311], ["Ag", "2a", 0.2973, 0, 0.9079], ["Ag", "2a", 0.5508, 0, 0.3697], ["V", "2a", 0.2294, 0, 0.4303], ["V", "2a", 0.4205, 0, 0.6383], ["V", "2a", 0.6772, 0, 0.0944], ["V", "2a", 0.8719, 0, 0.3021], ["O", "2a", 0.1428, 0, 0.4645], ["O", "2a", 0.2005, 0, 0.1529], ["O", "2a", 0.2894, 0, 0.6247], ["O", "2a", 0.3601, 0, 0.3651], ["O", "2a", 0.4279, 0, 0.8517], ["O", "2a", 0.5129, 0, 0.6302], ["O", "2a", 0.5852, 0, 0.104], ["O", "2a", 0.6712, 0, 0.8814], ["O", "2a", 0.7389, 0, 0.3607], ["O", "2a", 0.8126, 0, 0.1024], ["O", "2a", 0.8989, 0, 0.575], ["O", "2a", 0.9587, 0, 0.27]], "relaxed_in": "r²SCAN", "starting_structure": "a calculated one from the Materials Project"}, "ground_state": {"method": "r²SCAN", "program": "our DFT code", "energy_above_hull_meV_per_atom": 0, "magnetic_order": "none"}, "notes_on_the_results": {"notes": ["Aligned by the mean electrostatic potential, HSE06's valence-band top lies 0.70 eV below r²SCAN's, and its conduction-band bottom 0.45 eV above r²SCAN's, whose gap is 1.70 eV with the supercell's settings. Unless it is said below, a deep level stays put while those edges move, so its depth changes by that edge's shift.", "It isn't known whether the defect can turn negative.", "At a charge of +1, it has 4 O at 2.21 to 2.46 Å, and one Ag atom has moved 1.4 Å away from it. At a charge of 0 the defect has the localised electron. 42% of its orbital is on one V, with 26% in all on two more V nearby. The first V's 6 bonds to O, of 1.70 to 2.43 Å, change by between −0.01 and +0.04 Å.", "By these energies the crystal can't form from O₂ at 1000 K and 1 bar (−1.10 eV for O), so the growth that needs the least of that gas is taken, whether or not it is the best.", "The following capture's numbers are only for information, and aren't settled, since the energy of one of its two charges isn't. At a charge of 0 the defect can capture a hole from the valence-band top, which frees 2.58 eV. The atoms then move, by 1.6 amu^½ Å in mass-weighted distance, and give 0.23 eV to phonons, so the emission peaks at 2.36 eV. Of that relaxation, 0.13 eV is the correction for the cell's size, mostly for the ions' polarisation beyond it. The motion and its forces are only those within the cell. By the forces that set off that motion, the phonons' mean energy is 75 meV, and so the Huang–Rhys factor is 3.0. That makes the band 0.31 eV wide at half its height in the cold, and 0.32 eV at 300 K. The two states' parabolas cross 6.2 eV up, which is the classical barrier to capture without light. Any error in HSE06's gap passes into these energies.", "At a charge of 0 the electron is loosely trapped. In our tests such ones came out up to 1.1 eV deeper than in HSE06, so that charge's energy and levels aren't settled.", "These numbers aren't settled, and are only for information. With the Fermi level at the valence-band top, the formation energy came out at 1.32 eV at a charge of 0. A localised carrier's energy is from an orbital of the distorted cell without it, and moves with its band edge from r²SCAN to HSE06. Counted from the valence-band top, the runs put the level (+1/0) at 2.58 eV.", "With the Fermi level less than 1.26 eV above the valence-band top its energy is below zero, so it would form until it had pushed the Fermi level back."]}, "run_times": {"this_property": ["Our DFT code, r²SCAN single point (20 atoms, 60 k-points): 25 s on 4 vCPUs (AMD EPYC).", "Our DFT code, HSE06 single point with band energies (20 atoms, 60 k-points, bands at 4 k-points): 3.6 min on 16 vCPUs (AMD EPYC).", "Our DFT code, r²SCAN single point with band energies (20 atoms, 96 k-points, bands at 4 k-points): 27 s on 4 vCPUs (AMD EPYC).", "Our DFT code, r²SCAN DFPT Γ-point phonons, permittivity and Born charges with their ground state (20 atoms, 80 k-points, further k-points of its own for the field's response): 7 s on one H100 GPU.", "pydefect, finite-size charge corrections, 15 runs: 2 to 4 s each on 4 vCPUs, summing to 39 s.", "Its runs, timed or not, include those on the perfect crystal, and any on an element, but not those behind its hull of competing phases."]}}